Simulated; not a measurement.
{"formula": "KCd4V3O12", "space_group": "Cc", "property": "electric field gradients and quadrupole couplings", "method": {"name": "r²SCAN", "program": "dft", "known_error": "In our tests on 74 crystals, 83 quadrupole couplings of various elements lay typically 10% from the measured ones, and within 25% four times in five, though small ones can be far off."}, "notes": ["The gradients are for atoms at rest. Vzz is the tensor's principal value of largest size. A coupling is the size of eQVzz/h, for the isotope's tabulated quadrupole moment Q (Stone, IAEA, INDC(NDS)-0833, 2021). A site's number counts its element's sites in the structure's order.", "The remaining notes are on the crystal's structure and ground state.", "In a chromate or an alkali metal's vanadate, the gap in r²SCAN can be too wide, as four were by 15 to 23% in our tests."], "caution": "Some of these results are doubtful; see the notes after them.", "structure": {"cell": {"a": 12.958, "b": 13.515, "c": 7.068, "beta": 115.24}, "sites": [["K", "4a", 0.0006, 0.0335, -0.0001], ["Cd", "4a", 0.0035, 0.2655, 0.5068], ["Cd", "4a", 0.2229, 0.1611, 0.3956], ["Cd", "4a", 0.2795, 0.342, 0.0991], ["Cd", "4a", 0.4809, 0.006, 0.7883], ["V", "4a", 0.0011, 0.2972, 1.0001], ["V", "4a", 0.2378, 0.1085, 0.8866], ["V", "4a", 0.2672, 0.3881, 0.611], ["O", "4a", 0.0463, 0.2252, 0.2184], ["O", "4a", 0.0963, 0.3793, 0.9769], ["O", "4a", 0.1209, 0.3987, 0.5377], ["O", "4a", 0.1632, 0.1665, 0.6511], ["O", "4a", 0.1739, 0.0011, 0.3751], ["O", "4a", 0.2212, 0.1769, 0.0721], ["O", "4a", 0.2888, 0.321, 0.4272], ["O", "4a", 0.3297, 0.4992, 0.6266], ["O", "4a", 0.3411, 0.3285, 0.8475], ["O", "4a", 0.3862, 0.0908, 0.959], ["O", "4a", 0.4054, 0.1177, 0.5201], ["O", "4a", 0.4571, 0.2748, 0.2806]], "relaxed_in": "r²SCAN", "starting_structure": "a calculated one from the Materials Project"}, "values": {"sites": {"K": {"Vzz_1e21_V_per_m2": -2.02, "asymmetry": 0.8, "isotope": "39K", "quadrupole_coupling_size_MHz": 2.94, "highest_NQR_line_MHz": 1.62}, "Cd1": {"Vzz_1e21_V_per_m2": -5.93, "asymmetry": 0.78}, "Cd2": {"Vzz_1e21_V_per_m2": 4.84, "asymmetry": 0.45}, "Cd3": {"Vzz_1e21_V_per_m2": 4.23, "asymmetry": 0.61}, "Cd4": {"Vzz_1e21_V_per_m2": 10.3, "asymmetry": 0.5}, "V1": {"Vzz_1e21_V_per_m2": 6.46, "asymmetry": 0.21, "Vzz_axis": "at 74° to its shortest bond (to O)", "isotope": "51V", "quadrupole_coupling_size_MHz": 8.12, "highest_NQR_line_MHz": 1.73}, "V2": {"Vzz_1e21_V_per_m2": 1.74, "asymmetry": 1.0, "isotope": "51V", "quadrupole_coupling_size_MHz": 2.19, "highest_NQR_line_MHz": 0.42}, "V3": {"Vzz_1e21_V_per_m2": -2.25, "asymmetry": 0.5, "Vzz_axis": "at 60° to its shortest bond (to O)", "isotope": "51V", "quadrupole_coupling_size_MHz": 2.83, "highest_NQR_line_MHz": 0.59}, "O1": {"Vzz_1e21_V_per_m2": -2.6, "asymmetry": 0.49, "isotope": "17O", "quadrupole_coupling_size_MHz": 1.61, "highest_NQR_line_MHz": 0.462}, "O2": {"Vzz_1e21_V_per_m2": -4.3, "asymmetry": 0.56, "isotope": "17O", "quadrupole_coupling_size_MHz": 2.66, "highest_NQR_line_MHz": 0.757}, "O3": {"Vzz_1e21_V_per_m2": -3.5, "asymmetry": 0.52, "isotope": "17O", "quadrupole_coupling_size_MHz": 2.17, "highest_NQR_line_MHz": 0.62}, "O4": {"Vzz_1e21_V_per_m2": -4.37, "asymmetry": 0.12, "isotope": "17O", "quadrupole_coupling_size_MHz": 2.7, "highest_NQR_line_MHz": 0.809}, "O5": {"Vzz_1e21_V_per_m2": 3.32, "asymmetry": 0.47, "isotope": "17O", "quadrupole_coupling_size_MHz": 2.05, "highest_NQR_line_MHz": 0.592}, "O6": {"Vzz_1e21_V_per_m2": -2.39, "asymmetry": 0.83, "isotope": "17O", "quadrupole_coupling_size_MHz": 1.48, "highest_NQR_line_MHz": 0.402}, "O7": {"Vzz_1e21_V_per_m2": -2.73, "asymmetry": 0.49, "isotope": "17O", "quadrupole_coupling_size_MHz": 1.69, "highest_NQR_line_MHz": 0.486}, "O8": {"Vzz_1e21_V_per_m2": 3.34, "asymmetry": 0.38, "isotope": "17O", "quadrupole_coupling_size_MHz": 2.07, "highest_NQR_line_MHz": 0.605}, "O9": {"Vzz_1e21_V_per_m2": -4.28, "asymmetry": 0.3, "isotope": "17O", "quadrupole_coupling_size_MHz": 2.65, "highest_NQR_line_MHz": 0.782}, "O10": {"Vzz_1e21_V_per_m2": -1.8, "asymmetry": 0.48, "isotope": "17O", "quadrupole_coupling_size_MHz": 1.12, "highest_NQR_line_MHz": 0.321}, "O11": {"Vzz_1e21_V_per_m2": -3.49, "asymmetry": 0.6, "isotope": "17O", "quadrupole_coupling_size_MHz": 2.16, "highest_NQR_line_MHz": 0.611}, "O12": {"Vzz_1e21_V_per_m2": -2.25, "asymmetry": 0.89, "isotope": "17O", "quadrupole_coupling_size_MHz": 1.39, "highest_NQR_line_MHz": 0.375}}}, "ground_state": {"method": "r²SCAN", "program": "dft", "energy_above_hull_meV_per_atom": 0, "magnetic_order": "none"}, "notes_on_the_results": {"notes": ["By Löwdin's projections, V1's d orbitals hold 3.28 electrons, and dxy + dx²−y² − (dxz + dyz)/2 − dz² is +0.09, with z along the axis of Vzz; V2's d orbitals hold 3.28 electrons, and dxy + dx²−y² − (dxz + dyz)/2 − dz² is +0.03, with z along the axis of Vzz; V3's d orbitals hold 3.27 electrons, and dxy + dx²−y² − (dxz + dyz)/2 − dz² is −0.02, with z along the axis of Vzz. These counts move charge from anions to cations, so they compare only between sites with like neighbours, and to about 0.03 electron. A positive imbalance makes Vzz more positive, but uneven p orbitals, which aren't counted, often outweigh it.", "Where the asymmetry is near 1, Vzz's sign and axis say little."]}, "run_times": {"this_property": ["r²SCAN single point with electric field gradients (40 atoms, 90 k-points): 58 s on 16 vCPUs (AMD EPYC).", "r²SCAN single point (40 atoms, 90 k-points): 71 s on 16 vCPUs (AMD EPYC).", "Together these used 34 vCPU-minutes."]}}